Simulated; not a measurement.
{"formula": "CrSnO(BO3)", "space_group": "Pnma", "property": "effective masses", "method": {"name": "r²SCAN+U without spin–orbit coupling or phonons, as the bare bands' conductivity masses, averaged over each edge's carriers at 300 K", "program": "The DFT code and BoltzTraP2 26.3.1", "known_error": "We have no test on magnets, whose masses depend strongly on the functional and the U."}, "notes": ["A carrier's mass is the harmonic mean over directions.", "The distance to the next band is the least at one k-point, among the states within 0.1 eV of the edge.", "The moments are held in their order, which a real crystal may have lost at 300 K. Another order, even of nearly the same energy, can halve or double a heavy mass.", "These masses can depend strongly on the U, and with the same U two codes differed by a quarter in one of our tests. Real carriers in such a crystal may hop as small polarons, which are left out.", "Coordinates of k are in the reciprocal axes of the conventional cell.", "The remaining notes are on the crystal's structure and ground state.", "In our tests on oxides, the gap in r²SCAN with a U missed measured ones by 0.5 eV on average, and was about as often too wide as too narrow.", "r²SCAN+U can choose the wrong magnetic order, or give one to a crystal that really has none."], "caution": "Some of these results are doubtful; see the notes after them.", "values": {"electron_mass_mₑ": 1.5, "electron_masses_by_direction_mₑ": {"along c": 1.2, "along a": 1.6, "along b": 1.6}, "electron_density_of_states_mass_mₑ": 1.4, "effective_density_of_conduction_states_at_300_K_per_cm3": 4.3e+19, "conduction_bottom_at": "Γ", "distance_to_the_next_conduction_band_of_its_spin_eV": 0.22, "hole_mass_mₑ": 1.5, "hole_masses_by_direction_mₑ": {"along a": 1.2, "along c": 1.3, "along b": 2.2}, "hole_density_of_states_mass_mₑ": 2.4, "effective_density_of_valence_states_at_300_K_per_cm3": 9.1e+19, "valence_top_at": "near k = (0.12, 0.24, 0)", "distance_to_the_next_valence_band_of_its_spin_eV": 0.42}, "structure": {"cell": {"a": 7.255, "b": 5.869, "c": 7.888}, "sites": [["Cr", "4a", 0, 0, 0], ["Sn", "4c", 0.092, 0.25, 0.3607], ["B", "4c", 0.2792, 0.25, 0.7705], ["O", "4c", 0.1642, 0.25, 0.9091], ["O", "4c", 0.3978, 0.25, 0.3676], ["O", "8d", 0.162, 0.5469, 0.2012]], "relaxed_in": "r²SCAN+U (U = 1 eV on Cr)", "starting_structure": "a guess, made by putting other elements into another crystal's structure, and relaxing or resizing it with learned potentials"}, "ground_state": {"method": "r²SCAN+U", "program": "dft", "energy_above_hull_meV_per_atom": 0, "magnetic_order": "antiferromagnetic"}, "notes_on_the_results": {"notes": ["The valence band comes within 0.02 eV of its top at a point near k = (0.11, 0.23, 0) too.", "HSE06 puts the valence top near k = (0.08, 0.12, 0), so the holes' masses may differ from these."]}, "run_times": {"this_property": ["r²SCAN+U single point with band energies, 6 runs (28 atoms, 128 k-points, spin-polarised): from 24 s (bands at 1 k-point) to 89 s (bands at 320 k-points) on 16 vCPUs (AMD EPYC), summing to 6.1 min.", "BoltzTraP2, band interpolation and Boltzmann transport (28 atoms, 10 bands, 555 irreducible k-points): 5 s on 4 vCPUs (AMD EPYC).", "Together these used 97 vCPU-minutes."]}}